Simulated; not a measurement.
{"formula": "Li5Br4Cl", "space_group": "P3m1", "property": "electric field gradients and quadrupole couplings", "method": {"name": "r²SCAN", "program": "dft", "known_error": "In our tests on 74 crystals, 83 quadrupole couplings of various elements lay typically 10% from the measured ones, and within 25% four times in five, though small ones can be far off."}, "notes": ["The gradients are for atoms at rest. Vzz is the tensor's principal value of largest size. A coupling is the size of eQVzz/h, for the isotope's tabulated quadrupole moment Q (Stone, IAEA, INDC(NDS)-0833, 2021). A site's number counts its element's sites in the structure's order.", "The remaining notes are on the crystal's structure and ground state.", "The gap of a halide in r²SCAN is typically 25 to 35% too narrow, by our tests."], "values": {"sites": {"Li1": {"Vzz_1e21_V_per_m2": 0.022, "asymmetry": 0.0, "isotope": "7Li", "quadrupole_coupling_size_MHz": 0.021, "highest_NQR_line_MHz": 0.01}, "Li2": {"Vzz_1e21_V_per_m2": 0.022, "asymmetry": 0.0, "isotope": "7Li", "quadrupole_coupling_size_MHz": 0.021, "highest_NQR_line_MHz": 0.011}, "Li3": {"Vzz_1e21_V_per_m2": 0.008, "asymmetry": 0.0, "isotope": "7Li", "quadrupole_coupling_size_MHz": 0.0073, "highest_NQR_line_MHz": 0.0037}, "Li4": {"Vzz_1e21_V_per_m2": 0.007, "asymmetry": 0.0, "isotope": "7Li", "quadrupole_coupling_size_MHz": 0.0065, "highest_NQR_line_MHz": 0.0033}, "Li5": {"Vzz_1e21_V_per_m2": 0.006, "asymmetry": 0.0, "isotope": "7Li", "quadrupole_coupling_size_MHz": 0.0062, "highest_NQR_line_MHz": 0.0031}, "Li6": {"Vzz_1e21_V_per_m2": -0.03, "asymmetry": 0.0, "isotope": "7Li", "quadrupole_coupling_size_MHz": 0.029, "highest_NQR_line_MHz": 0.014}, "Li7": {"Vzz_1e21_V_per_m2": -0.029, "asymmetry": 0.0, "isotope": "7Li", "quadrupole_coupling_size_MHz": 0.029, "highest_NQR_line_MHz": 0.014}, "Li8": {"Vzz_1e21_V_per_m2": 0.006, "asymmetry": 0.0, "isotope": "7Li", "quadrupole_coupling_size_MHz": 0.0062, "highest_NQR_line_MHz": 0.0031}, "Li9": {"Vzz_1e21_V_per_m2": 0.007, "asymmetry": 0.0, "isotope": "7Li", "quadrupole_coupling_size_MHz": 0.0065, "highest_NQR_line_MHz": 0.0033}, "Li10": {"Vzz_1e21_V_per_m2": 0.007, "asymmetry": 0.0, "isotope": "7Li", "quadrupole_coupling_size_MHz": 0.0065, "highest_NQR_line_MHz": 0.0032}, "Br1": {"Vzz_1e21_V_per_m2": 1.0, "asymmetry": 0.0, "isotope": "79Br", "quadrupole_coupling_size_MHz": 7.44, "highest_NQR_line_MHz": 3.72}, "Br2": {"Vzz_1e21_V_per_m2": 1.01, "asymmetry": 0.0, "isotope": "79Br", "quadrupole_coupling_size_MHz": 7.51, "highest_NQR_line_MHz": 3.76}, "Br3": {"Vzz_1e21_V_per_m2": 0.48, "asymmetry": 0.0, "isotope": "79Br", "quadrupole_coupling_size_MHz": 3.59, "highest_NQR_line_MHz": 1.79}, "Br4": {"Vzz_1e21_V_per_m2": 0.48, "asymmetry": 0.0, "isotope": "79Br", "quadrupole_coupling_size_MHz": 3.62, "highest_NQR_line_MHz": 1.81}, "Br5": {"Vzz_1e21_V_per_m2": 0.48, "asymmetry": 0.0, "isotope": "79Br", "quadrupole_coupling_size_MHz": 3.6, "highest_NQR_line_MHz": 1.8}, "Br6": {"Vzz_1e21_V_per_m2": 0.47, "asymmetry": 0.0, "isotope": "79Br", "quadrupole_coupling_size_MHz": 3.5, "highest_NQR_line_MHz": 1.75}, "Br7": {"Vzz_1e21_V_per_m2": 0.48, "asymmetry": 0.0, "isotope": "79Br", "quadrupole_coupling_size_MHz": 3.62, "highest_NQR_line_MHz": 1.81}, "Br8": {"Vzz_1e21_V_per_m2": 0.48, "asymmetry": 0.0, "isotope": "79Br", "quadrupole_coupling_size_MHz": 3.59, "highest_NQR_line_MHz": 1.8}, "Cl1": {"Vzz_1e21_V_per_m2": -1.3, "asymmetry": 0.0, "Vzz_axis": "along c (towards a neighbouring Li)", "isotope": "35Cl", "quadrupole_coupling_size_MHz": 2.57, "highest_NQR_line_MHz": 1.29}, "Cl2": {"Vzz_1e21_V_per_m2": -1.31, "asymmetry": 0.0, "Vzz_axis": "along c (towards a neighbouring Li)", "isotope": "35Cl", "quadrupole_coupling_size_MHz": 2.58, "highest_NQR_line_MHz": 1.29}}}, "structure": {"cell": {"a": 4.107, "c": 32.993}, "sites": [["Li", "1a", 0, 0, 0], ["Li", "1a", 0, 0, 0.1928], ["Li", "1a", 0, 0, 0.3854], ["Li", "1a", 0, 0, 0.5902], ["Li", "1a", 0, 0, 0.795], ["Li", "1b", "1/3", "2/3", 0.0901], ["Li", "1b", "1/3", "2/3", 0.2829], ["Li", "1b", "1/3", "2/3", 0.4878], ["Li", "1b", "1/3", "2/3", 0.6926], ["Li", "1b", "1/3", "2/3", 0.8974], ["Br", "1a", 0, 0, 0.1156], ["Br", "1a", 0, 0, 0.3084], ["Br", "1a", 0, 0, 0.5132], ["Br", "1a", 0, 0, 0.718], ["Br", "1a", 0, 0, 0.9228], ["Br", "1b", "1/3", "2/3", 0.4108], ["Br", "1b", "1/3", "2/3", 0.6156], ["Br", "1b", "1/3", "2/3", 0.8204], ["Cl", "1b", "1/3", "2/3", 0.0189], ["Cl", "1b", "1/3", "2/3", 0.2117]], "relaxed_in": "r²SCAN", "starting_structure": "a calculated one from the Alexandria database"}, "ground_state": {"method": "r²SCAN", "program": "dft", "energy_above_hull_meV_per_atom": 5, "magnetic_order": "none"}, "notes_on_the_results": {"notes": ["By Löwdin's projections, Cl1's p orbital along the axis of Vzz holds 1.93 electrons, and the two across it 1.93 each on average; Cl2's p orbital along the axis of Vzz holds 1.93 electrons, and the two across it 1.93 each on average. These counts move charge from anions to cations, so they compare only between sites with like neighbours, and to about 0.03 electron. In our tests an imbalance of under 0.2 electron followed the gradient poorly."]}, "run_times": {"this_property": ["r²SCAN single point with electric field gradients (20 atoms, 144 k-points): 13 s on 16 vCPUs (Intel Xeon).", "r²SCAN single point (20 atoms, 144 k-points): 12 s on 16 vCPUs (Intel Xeon).", "Together these used 6.7 vCPU-minutes."]}}